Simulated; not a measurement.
{"material": "A monolayer of NbOBr₂, of NbOI₂'s type, at +2% strain along x (with y held)", "series": ["A monolayer of NbOBr₂: the strain along x (with y held) changes"], "method": "Plane-wave PAW DFT in VASP, with static nuclei and a dipole correction, for a free-standing layer. It's relaxed in r²SCAN+rVV10 at 700 eV and 8×6 k-points, and everything is relaxed again in each of r²SCAN, PBEsol and LDA. The strain is from each method's own relaxed lattice (positive is tensile), and is held. No larger cell was tried, so an antipolar or other form could lie lower. HSE06 gives single points on the r²SCAN+rVV10 structures, at 450 eV and 6×4 k-points. Levels are generalised Kohn–Sham ones, on the mesh and the lines of symmetry, or for HSE06 on its mesh and at the main method's edges and valleys. Spin–orbit coupling is left out unless it's named, and starts with spin were tried in r²SCAN+rVV10. The layer's type of structure is assumed, and it may never have been made in that form. The polar form is tested by shaking it and relaxing it again without symmetry, in one cell. A reversal is the same in every cell, on the polar form's lattice. Its path is a climbing-image elastic band without symmetry, by way of the lowest of several forms that lie midway between the polarities. Any other of those that lies under that band's top gets a band too, and the lowest top, to within 1%, is the barrier. It's tested for a lower way beside it, by its curvatures or, if it's a midway form, by a shake. HSE06's barrier is only the highest of its energies at the summits and wells of r²SCAN+rVV10's path, and not its own saddle's. Real layers switch by nuclei and moving walls, so the barrier gives no coercive field or Curie temperature. The FFT grids are set by hand, so that compared runs share them, and VASP warns wherever one is under its accurate size.", "definitions": "The layer has metal–oxygen chains along x, which halogens bridge along y, in a rectangular cell of 8 atoms. Its polar shift is the metals' along x, from midway between their oxygens. The pairing is the difference between the long and short metal–metal distances along y. The polarisation is the dipole per area, from Berry phases on the straight way from no shift, and the effective charge is a metal's share of that dipole over the shift. The barrier is the top of the path over the polar form, with that form's lattice held.", "known_errors": ["Against measurements, r²SCAN+rVV10's mean absolute error, as a share of their mean, is 0.4% for lattice constants (16 values; 8% in changes between like cases, with 15 of 16 the right way; mark met); 21% for polar displacements in the types of NbOI₂ and CuInP₂S₆ (8 values, mostly too low; 33% in changes between like cases, with 5 of 5 the right way; mark missed); 5% for the metals' pairing in NbOI₂'s type (3 values, mostly too high; 16% in changes between like cases, with 3 of 3 the right way; mark met); and it's right on whether one cell is polar, antipolar or centred for 17 of 17 compounds (mark met). The marks are our own, and were set beforehand. Nearly all those measurements are of bulk crystals, and some at room temperature. They don't include the lattices of SnS, SnSe, GeS or GeSe, on which the methods differ far more.", "Polarisations and barriers weren't checked against measurements. In an early sample of these monolayers, r²SCAN+rVV10's barriers differ from the RPA's by 4.6% (4 cases, mostly above, and 8% at worst). A barrier depends steeply on the lattice. Repeats with other shakes and four times the search found no lower form, and moved the relaxed barriers by up to 0.2 meV a cell in SnS, GeSe and In₂Se₃, and 2.5 meV (0.9%) in CuInP₂S₆.", "In an early sample, Quantum ESPRESSO differs from VASP by 0.1% (2 cases, mostly below, and 0.8% at worst) in the polarisation, and 3.0% (2 cases, and 47% at worst) in the barrier. Each such percentage is the sum of the differences' sizes over the sum of the values'. A later case can differ by more than the sample's worst.", "Band edges and gaps weren't checked against measurements. These methods' gaps, HSE06's included, are usually under a free layer's quasiparticle gap."], "verdict": {"r²SCAN+rVV10": "The polar form is a local minimum.", "r²SCAN": "The polar form is a local minimum.", "PBEsol": "The polar form is a local minimum.", "LDA": "The polar form is a local minimum.", "methods_agree_on_whether_it_has_a_stable_polar_form": "yes"}, "form_relaxed_from_a_polar_start": {"r²SCAN+rVV10": {"lattice_A": [3.947, 6.999], "thickness_A": 4.19, "polar_shift_A": 0.179, "pairing_A": 0.994}, "r²SCAN": {"lattice_A": [3.963, 7.033], "thickness_A": 4.19, "polar_shift_A": 0.193, "pairing_A": 1.005}, "PBEsol": {"lattice_A": [3.941, 6.966], "thickness_A": 4.15, "polar_shift_A": 0.17, "pairing_A": 0.964}, "LDA": {"lattice_A": [3.89, 6.903], "thickness_A": 4.14, "polar_shift_A": 0.125, "pairing_A": 0.945}, "r²SCAN+rVV10_bonds_A": ["Nb: 1 O at 1.79, 1 O at 2.15, 2 Br at 2.59, 2 Br at 2.68"], "tension_along_x_and_y_N_per_m": {"r²SCAN+rVV10": [1.92, 0.1], "r²SCAN": [1.74, 0.11], "PBEsol": [1.81, 0.12], "LDA": [2.22, 0.12]}, "polarisation_pC_per_m": {"r²SCAN+rVV10": 188.0, "r²SCAN": 197.0, "PBEsol": 186.0, "LDA": 148.0, "HSE06": 184.0}, "effective_charge_e": {"r²SCAN+rVV10": 9.1, "r²SCAN": 8.9, "PBEsol": 9.4, "LDA": 9.9, "HSE06": 8.9}, "gap_eV": {"r²SCAN+rVV10": 1.258, "r²SCAN": 1.286, "PBEsol": 0.96, "PBEsol with spin–orbit coupling": 0.955, "LDA": 0.83, "HSE06": 2.001}, "valence_and_conduction_edges_against_the_vacuum_above_eV": {"r²SCAN+rVV10": [-5.953, -4.695], "r²SCAN": [-5.935, -4.649], "PBEsol": [-5.634, -4.674], "PBEsol with spin–orbit coupling": [-5.626, -4.671], "LDA": [-5.833, -5.003], "HSE06": [-6.397, -4.396]}, "their_places": {"r²SCAN+rVV10": ["X", "Y"], "PBEsol with spin–orbit coupling": ["0.08 of the way from X to S", "Y"], "HSE06": ["X", "Y"]}}, "other_forms'_energies_on_that_lattice_meV_per_cell": {"with no polar shift": {"r²SCAN+rVV10": 147.03, "r²SCAN": 187.39, "PBEsol": 122.78, "LDA": 43.54, "HSE06": 230.76}, "with the cell's two metals shifted opposite ways": {"r²SCAN+rVV10": 15.89, "r²SCAN": 17.33, "PBEsol": 14.1, "LDA": 8.09}}, "reversal_with_the_lattice_held": {"barrier_meV_per_cell": {"r²SCAN+rVV10": 76.07, "r²SCAN": 96.12, "PBEsol": 63.85, "LDA": 23.53, "HSE06": 118.19}, "methods_agree_that_the_top_is_above_the_polar_form": "yes", "route": {"r²SCAN+rVV10": "By the form with the cell's two metals shifted opposite ways, with a top on each side of that.", "r²SCAN": "By the form with the cell's two metals shifted opposite ways, with a top on each side of that.", "PBEsol": "By the form with the cell's two metals shifted opposite ways, with a top on each side of that.", "LDA": "By the form with the cell's two metals shifted opposite ways, with a top on each side of that."}, "r²SCAN+rVV10_path": {"note": "The second half is the first one's image.", "distance_over_all_atoms_A": [0.0, 0.07, 0.13, 0.21, 0.3, 0.4], "energy_meV_per_cell": [0.0, 5.9, 38.5, 76.1, 34.4, 15.9], "polar_shift_A": [0.18, 0.17, 0.14, 0.09, 0.02, 0.0], "bonds_at_the_top_A": ["Nb: 1 O at 1.80, 1 O at 2.15, 1 Br at 2.58, 1 Br at 2.59, 2 Br at 2.68", "Nb: 1 O at 1.97, 1 O at 1.98, 2 Br at 2.58, 2 Br at 2.67"], "largest_force_left_at_the_top_eV_per_A": 0.01}}, "r²SCAN+rVV10_structure_relaxed_from_a_polar_start": {"cell_A": [[3.9465, 0.0, 0.0], [0.0, 6.9988, 0.0], [0.0, 0.0, 19.0]], "fractional_positions": {"Nb": "0.0510 0.7855 0.5000; 0.0510 0.2145 0.5000", "O": "0.5057 0.7804 0.5000; 0.5057 0.2196 0.5000", "Br": "0.0018 0.0000 0.6104; 0.0018 0.0000 0.3896; 0.9924 0.5000 0.5931; 0.9924 0.5000 0.4069"}}, "run_times": ["r²SCAN+rVV10 relaxation in VASP, 6 runs (8 atoms): 693 to 2,229 s each on 16 vCPUs (AMD EPYC).", "r²SCAN+rVV10 single point and bands in VASP (8 atoms): 401 s on 32 vCPUs (AMD EPYC).", "r²SCAN+rVV10 relaxation in VASP, 3 runs (8 atoms): 782 to 1,103 s each on 32 vCPUs (AMD EPYC).", "r²SCAN+rVV10 elastic band in VASP, 2 runs (8 atoms): 2,028 to 2,186 s each on 32 vCPUs (AMD EPYC).", "r²SCAN+rVV10 Berry phases in VASP (8 atoms): 1,286 s on 32 vCPUs (AMD EPYC).", "r²SCAN relaxation in VASP, 3 runs (8 atoms): 549 to 1,747 s each on 16 vCPUs (AMD EPYC).", "r²SCAN single point and bands in VASP (8 atoms): 275 s on 32 vCPUs (AMD EPYC).", "r²SCAN relaxation in VASP, 3 runs (8 atoms): 522 to 1,153 s each on 32 vCPUs (AMD EPYC).", "r²SCAN elastic band in VASP, 5 runs (8 atoms): 1,921 to 3,718 s each on 32 vCPUs (AMD EPYC).", "r²SCAN Berry phases in VASP (8 atoms): 1,197 s on 32 vCPUs (AMD EPYC).", "PBEsol relaxation in VASP, 6 runs (8 atoms): 304 to 1,403 s each on 16 vCPUs (AMD EPYC).", "PBEsol single point and bands in VASP (8 atoms): 252 s on 32 vCPUs (Intel Xeon).", "PBEsol single point and bands with spin–orbit coupling in VASP (8 atoms): 1,632 s on 32 vCPUs (AMD EPYC).", "PBEsol elastic band in VASP, 2 runs (8 atoms): 1,725 to 1,825 s each on 32 vCPUs (AMD EPYC).", "PBEsol Berry phases in VASP (8 atoms): 741 s on 32 vCPUs (Intel Xeon).", "LDA relaxation in VASP, 6 runs (8 atoms): 264 to 1,613 s each on 16 vCPUs (AMD EPYC).", "LDA single point and bands in VASP (8 atoms): 219 s on 32 vCPUs (AMD EPYC).", "LDA elastic band in VASP (8 atoms): 3,003 s on 32 vCPUs (AMD EPYC).", "LDA Berry phases in VASP (8 atoms): 817 s on 32 vCPUs (AMD EPYC).", "HSE06 single point in VASP, 4 runs (8 atoms): 1,193 to 2,135 s each on 32 vCPUs (AMD EPYC, Intel Xeon).", "r²SCAN+rVV10 single points with spin in VASP (8 atoms): 894 s on 32 vCPUs (AMD EPYC).", "r²SCAN+rVV10 single points with spin in VASP (8 atoms): 1,788 s on 16 vCPUs (AMD EPYC).", "HSE06 Berry phases in VASP (8 atoms): 2,205 s on 16 vCPUs (Intel Xeon)."]}